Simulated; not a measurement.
{"formula": "LaBiOSe2", "space_group": "P4/nmm", "property": "orbital make-up of the electronic states", "method": {"name": "r²SCAN+rVV10, with Löwdin's projections of the states", "program": "our DFT code", "known_error": "In our tests on 61 crystals, our DFT code and VASP agreed within 0.05 eV on a centre and 1 point on a share nine times in ten, but another choice of orbitals often changes a share by 10 to 60% of itself, and typically moves a centre by 0.1 eV, or by 0.3 for an early metal's d and 0.7 for a metal's p."}, "notes": ["Our DFT code projects the states on free atoms' orbitals, made orthogonal by Löwdin's method, and our own script averages over energy, so counts and shares are approximate.", "A shell's centre is the mean energy of the middle 80% of its filled states, over all its element's atoms, and its marks are the means around their 10% and 90% points. Its count includes its share of the bonds, so a formally empty shell has one too.", "What a shell has below the lowest energy that is counted, as in the 2s bands of N, O and F, is left out, so its count can be short.", "Energies are from the valence-band top, and states are counted down to −12 eV, or −17 for Bi 6s. A shell may have gaps between its marks, so its centre is a mean and needn't be a level. Weight in a distant band can pull a mark far out, and the centre too.", "The shares of the highest filled and the lowest empty state are means over any states that are degenerate with them. Those within 0.3 eV can differ, since a flatter band nearby can outweigh that state.", "The rest of the states lies in shells that aren't named, such as most elements' outer s, or in no orbital, as between the atoms. Most metals' empty p shells aren't projected on, so their neighbours' counts and shares take in part of that weight.", "The d shell of La is wide enough to take in part of the neighbours' states, so its weight in the filled states can be too high.", "The f shell of La is empty in the free atom, so its count is mixed in from other states, and its weight in the filled states depends much on the projection.", "These states are calculated without spin–orbit coupling, which would split Bi 6p and Se 4p, and could mix or swap the make-up of the band edges.", "The remaining notes are on the crystal's structure and ground state.", "The ground state's two gaps alone don't show whether spin–orbit coupling has inverted the bands.", "Without spin–orbit coupling, the gap in r²SCAN+rVV10 of a compound of Pb, Bi or Po can be far wider than the real one, as it is in PbTe and Bi₂Te₃.", "With spin–orbit coupling a gap in r²SCAN+rVV10 is usually too narrow, unless the bands are inverted, so it needn't be nearer the real one than the gap without."], "values": {"filled_shells": {"La 5d": {"electrons_per_atom": 1.3, "centre_eV": -2.64, "lower_mark_eV": -3.7, "upper_mark_eV": -1.2}, "La 4f": {"electrons_per_atom": 0.2, "centre_eV": -1.81, "lower_mark_eV": -3.0, "upper_mark_eV": -0.7}, "Bi 6s": {"electrons_per_atom": 1.9, "centre_eV": -10.37, "lower_mark_eV": -13.5, "upper_mark_eV": -4.2}, "Bi 6p": {"electrons_per_atom": 2.1, "centre_eV": -3.16, "lower_mark_eV": -5.0, "upper_mark_eV": -1.4}, "O 2p": {"electrons_per_atom": 4.7, "centre_eV": -2.37, "lower_mark_eV": -3.2, "upper_mark_eV": -1.3}, "Se 4p": {"electrons_per_atom": 4.6, "centre_eV": -1.79, "lower_mark_eV": -4.0, "upper_mark_eV": -0.5}}, "shares_within_0.3_eV_of_the_valence_band_top_percent": {"Se 4p": 77, "O 2p": 10, "Bi 6s": 5, "Bi 6p": 3, "La 5d": 1, "La 4f": 1, "the rest": 2}, "shares_within_0.3_eV_of_the_conduction_band_bottom_percent": {"Bi 6p": 65, "Se 4p": 16, "Bi 6s": 1, "La 5d": 1, "O 2p": 1, "La 4f": 1, "the rest": 16}, "shares_of_the_highest_filled_state_percent": {"Se 4p": 75, "Bi 6s": 19, "Bi 6p": 2, "O 2p": 1, "the rest": 1}, "shares_of_the_lowest_empty_state_percent": {"Bi 6p": 65, "Se 4p": 12, "O 2p": 1, "La 5d": 1, "the rest": 20}}, "structure": {"origin_choice": 2, "cell": {"a": 4.122, "c": 14.644}, "sites": [["La", "2c", 0.25, 0.25, 0.0829], ["Bi", "2c", 0.25, 0.25, 0.6328], ["O", "2a", 0.75, 0.25, 0], ["Se", "2c", 0.25, 0.25, 0.3978], ["Se", "2c", 0.25, 0.25, 0.8121]], "relaxed_in": "r²SCAN+rVV10", "starting_structure": "a calculated one from the Materials Project"}, "ground_state": {"method": "r²SCAN+rVV10", "program": "our DFT code", "energy_above_hull_meV_per_atom": 0, "magnetic_order": "none"}, "run_times": {"this_property": ["Our DFT code, r²SCAN+rVV10 single point with density of states (10 atoms, 147 k-points, 784-point k-mesh for the density of states): 10 s on 16 vCPUs (AMD EPYC)."]}}